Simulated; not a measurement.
{"formula": "BaPtCuGa5", "space_group": "Imm2", "property": "electric field gradients and quadrupole couplings", "method": {"name": "r²SCAN", "program": "dft", "known_error": "In our tests on 74 crystals, 83 quadrupole couplings of various elements lay typically 10% from the measured ones, and within 25% four times in five, though small ones can be far off."}, "notes": ["Spin–orbit coupling is left out, which can move the gradients at and beside Pt. In our tests it moved some heavy elements' by next to nothing, and Bi's in Bi₂Se₃ by over half."], "caution": "Some of these results are doubtful; see the notes after them.", "values": {"sites": null}, "structure": {"cell": {"a": 4.223, "b": 7.167, "c": 10.201}, "sites": [["Ba", "2a", 0, 0, 0], ["Pt", "2b", 0, 0.5, 0.2241], ["Cu", "2b", 0, 0.5, 0.7592], ["Ga", "2b", 0, 0.5, 0.9868], ["Ga", "4d", 0, 0.1883, 0.3454], ["Ga", "4d", 0, 0.192, 0.6544]], "relaxed_in": "r²SCAN", "starting_structure": "a calculated one from the Open Quantum Materials Database"}, "ground_state": {"method": "r²SCAN", "program": "dft", "energy_above_hull_meV_per_atom": 42, "magnetic_order": "none"}, "notes_on_the_results": {"notes": ["The gradients are for atoms at rest. Vzz is the tensor's principal value of largest size, in 10²¹ V/m², and η its asymmetry. A site's number counts its element's sites in the structure's order. None is given as a value, since a gradient at Pt didn't settle.", "The gradient at Pt didn't settle, since its Vzz of about +0.78 changes by 0.35 on a coarser mesh of k-points.", "Vzz at other sites: Ba +7.95, Cu +1.33, Ga1 −13.3, Ga2 −6.03, Ga3 +7.27.", "At another element's site that isn't called unsure, a coarser mesh of k-points may change the gradient by up to a quarter, or by 0.04 × 10²¹ V/m² where it is small."]}, "run_times": {"this_property": ["r²SCAN single point with electric field gradients, 2 runs (8 atoms, 800 eV cutoff): 50 s (1,215 k-points) and 1.9 min (2,560 k-points) on 16 vCPUs (AMD EPYC)."]}}